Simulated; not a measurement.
{"formula": "BaLaCoNbO6", "space_group": "P1", "property": "electric field gradients and quadrupole couplings", "method": {"name": "r²SCAN+U (U = 2.3 eV on Co)", "program": "dft", "known_error": "In our tests on 74 crystals, none a known magnet or with a U, 83 quadrupole couplings lay typically 10% from the measured ones, but small ones can be far off, and in four salts with nearly degenerate d orbitals Fe's Mössbauer splittings were mostly 1.6 to 3 times too large."}, "notes": ["The gradients are for atoms at rest. Vzz is the tensor's principal value of largest size. A coupling is the size of eQVzz/h, for the isotope's tabulated quadrupole moment Q (Stone, IAEA, INDC(NDS)-0833, 2021). A site's number counts its element's sites in the structure's order.", "The gradients are those of the magnetic state, whose order, uneven filling of the orbitals or slight distortion can give a site a gradient or an asymmetry that the structure's symmetry forbids. Where it makes a site's atoms differ, the largest is given. An NQR line leaves out the hyperfine field of that order, which would split it.", "The remaining notes are on the crystal's structure and ground state.", "In our tests on oxides, the gap in r²SCAN with a U missed measured ones by 0.5 eV on average, and was about as often too wide as too narrow.", "r²SCAN+U can choose the wrong magnetic order, or give one to a crystal that really has none."], "caution": "Some of these results are doubtful; see the notes after them.", "structure": {"cell": {"a": 5.691, "b": 5.704, "c": 5.729, "alpha": 119.77, "beta": 119.71, "gamma": 90.15}, "sites": [["Ba", "1a", 0, 0, 0], ["La", "1a", 0.4925, 0.5171, 0.0044], ["Co", "1a", 0.2523, 0.7521, 0.5028], ["Nb", "1a", 0.7529, 0.2512, 0.5019], ["O", "1a", 0.0313, 0.4478, 0.496], ["O", "1a", 0.032, 0.505, 0.988], ["O", "1a", 0.4921, 0.97, 0.0157], ["O", "1a", 0.498, 0.0973, 0.5784], ["O", "1a", 0.5379, 0.5172, 0.4672], ["O", "1a", 0.9293, 0.9413, 0.4674]], "relaxed_in": "r²SCAN+U (U = 2.3 eV on Co)", "starting_structure": "a calculated one from the Alexandria database"}, "values": {"sites": {"Ba": {"Vzz_1e21_V_per_m2": -7.14, "asymmetry": 0.33, "isotope": "137Ba", "quadrupole_coupling_size_MHz": 40.7, "highest_NQR_line_MHz": 20.7}, "La": {"Vzz_1e21_V_per_m2": -10.2, "asymmetry": 0.22, "isotope": "139La", "quadrupole_coupling_size_MHz": 50.6, "highest_NQR_line_MHz": 10.8}, "Co": {"Vzz_1e21_V_per_m2": 9.9, "asymmetry": 0.08, "isotope": "59Co", "quadrupole_coupling_size_MHz": 101, "highest_NQR_line_MHz": 21.5}, "Nb": {"Vzz_1e21_V_per_m2": -1.07, "asymmetry": 0.77, "Vzz_axis": "at 33° to its shortest bond (to O)", "isotope": "93Nb", "quadrupole_coupling_size_MHz": 8.26, "highest_NQR_line_MHz": 1.31}, "O1": {"Vzz_1e21_V_per_m2": -2.1, "asymmetry": 0.65, "isotope": "17O", "quadrupole_coupling_size_MHz": 1.3, "highest_NQR_line_MHz": 0.364}, "O2": {"Vzz_1e21_V_per_m2": -2.23, "asymmetry": 0.73, "isotope": "17O", "quadrupole_coupling_size_MHz": 1.38, "highest_NQR_line_MHz": 0.383}, "O3": {"Vzz_1e21_V_per_m2": -2.26, "asymmetry": 0.68, "isotope": "17O", "quadrupole_coupling_size_MHz": 1.4, "highest_NQR_line_MHz": 0.39}, "O4": {"Vzz_1e21_V_per_m2": 2.25, "asymmetry": 0.62, "isotope": "17O", "quadrupole_coupling_size_MHz": 1.39, "highest_NQR_line_MHz": 0.392}, "O5": {"Vzz_1e21_V_per_m2": 1.89, "asymmetry": 0.96, "isotope": "17O", "quadrupole_coupling_size_MHz": 1.17, "highest_NQR_line_MHz": 0.312}, "O6": {"Vzz_1e21_V_per_m2": 2.32, "asymmetry": 0.89, "isotope": "17O", "quadrupole_coupling_size_MHz": 1.43, "highest_NQR_line_MHz": 0.386}}}, "ground_state": {"method": "r²SCAN+U", "program": "dft", "energy_above_hull_meV_per_atom": 26, "magnetic_order": "antiferromagnetic"}, "notes_on_the_results": {"notes": ["By Löwdin's projections, Nb's d orbitals hold 3.10 electrons, and dxy + dx²−y² − (dxz + dyz)/2 − dz² is −0.01, with z along the axis of Vzz. These counts move charge from anions to cations, so they compare only between sites with like neighbours, and to about 0.03 electron. A positive imbalance makes Vzz more positive, but uneven p orbitals, which aren't counted, often outweigh it.", "Where the asymmetry is near 1, Vzz's sign and axis say little.", "The remaining notes are on the crystal's structure and ground state.", "The electrons with a U may settle in several states, and this is the lowest that a search found in this cell."]}, "run_times": {"this_property": ["r²SCAN+U single point with electric field gradients (20 atoms, 180 k-points, spin-polarised): 85 s on 16 vCPUs (AMD EPYC).", "r²SCAN+U single point (20 atoms, 180 k-points, spin-polarised): 2.0 min on 16 vCPUs (AMD EPYC).", "Together these used 55 vCPU-minutes."]}}